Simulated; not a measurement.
{"formula": "Ba8IrPtAu2", "space_group": "P2/m", "property": "electric field gradients and quadrupole couplings", "method": {"name": "r²SCAN", "program": "dft", "known_error": "These runs use's own PAW data, which differ from the ground state's."}, "notes": ["The gradients are for atoms at rest. Vzz is the tensor's principal value of largest size. A coupling is the size of eQVzz/h, for the isotope's tabulated quadrupole moment Q (Stone, IAEA, INDC(NDS)-0833, 2021). A site's number counts its element's sites in the structure's order.", "Spin–orbit coupling is left out, which can move the gradients at and beside Ir, Pt and Au. In our tests it moved some heavy elements' by next to nothing, and Bi's in Bi₂Se₃ by over half.", "At Ba1, Ba2, Ba3, Ir and Pt, a coarser mesh of k-points may change the gradient by up to a quarter, or by 0.04 × 10²¹ V/m² where it is small.", "We haven't compared a gradient at Pt with measurement, so the known error doesn't cover it."], "caution": "Some of these results are doubtful; see the notes after them.", "structure": {"cell": {"a": 7.589, "b": 9.416, "c": 7.656, "beta": 90.67}, "sites": [["Ba", "2m", 0.2726, 0, 0.2946], ["Ba", "2n", 0.2804, 0.5, 0.3019], ["Ba", "4o", 0.2005, 0.2432, 0.8195], ["Ir", "1a", 0, 0, 0], ["Pt", "1b", 0, 0.5, 0], ["Au", "2l", 0.5, 0.2483, 0.5]], "relaxed_in": "r²SCAN", "starting_structure": "a calculated one from the Alexandria database"}, "values": {"sites": {"Ba1": {"Vzz_1e21_V_per_m2": -4.33, "asymmetry": 0.74, "isotope": "137Ba", "quadrupole_coupling_size_MHz": 24.7, "highest_NQR_line_MHz": 13.4}, "Ba2": {"Vzz_1e21_V_per_m2": -4.61, "asymmetry": 0.83, "isotope": "137Ba", "quadrupole_coupling_size_MHz": 26.3, "highest_NQR_line_MHz": 14.6}, "Ba3": {"Vzz_1e21_V_per_m2": 6.07, "asymmetry": 0.2, "isotope": "137Ba", "quadrupole_coupling_size_MHz": 34.6, "highest_NQR_line_MHz": 17.4}, "Ir": {"Vzz_1e21_V_per_m2": -5.87, "asymmetry": 0.05, "isotope": "191Ir", "quadrupole_coupling_size_MHz": 116, "highest_NQR_line_MHz": 57.9}, "Pt": {"Vzz_1e21_V_per_m2": -9.09, "asymmetry": 0.33}, "Au": {"Vzz_1e21_V_per_m2": 8.41, "asymmetry": 0.55, "Vzz_axis": "along b", "isotope": "197Au", "quadrupole_coupling_size_MHz": 111, "highest_NQR_line_MHz": 58.4}}}, "ground_state": {"method": "r²SCAN", "program": "dft", "energy_above_hull_meV_per_atom": null, "magnetic_order": "none"}, "notes_on_the_results": {"notes": ["By Löwdin's projections in the DFT code, Au's d orbitals hold 9.71 electrons, and dxy + dx²−y² − (dxz + dyz)/2 − dz² is 0.00, with z along the axis of Vzz. These counts move charge from anions to cations, so they compare only between sites with like neighbours, and to about 0.03 electron. A positive imbalance makes Vzz more positive, but uneven p orbitals, which aren't counted, often outweigh it.", "The gradient at Pt is what is left of large parts that cancel.", "The gradient at Au is less sure than the known error says. Those of linear gold(I) were 11 to 38% too small, and those of square-planar gold(III) up to 1.9 mm/s off, most of all where the measured one is near zero.", "The gradient at Ir is less sure than the known error says.", "Where the asymmetry is near 1, Vzz's sign and axis say little.", "The remaining notes are on the crystal's structure and ground state.", "We don't give the energy above the hull, which is in doubt."]}, "run_times": {"this_property": ["r²SCAN single point with electric field gradients (12 atoms, 360 k-points): 3.5 min on 4 vCPUs (Intel Xeon).", "r²SCAN single point with electric field gradients on a coarser k-mesh as a check (12 atoms, 160 k-points): 69 s on 4 vCPUs (Intel Xeon).", "r²SCAN single point (12 atoms, 160 k-points): 34 s on 16 vCPUs (AMD EPYC).", "Together these used 28 vCPU-minutes."]}}